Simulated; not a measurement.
{"title": "On chlorinated monoclinic HfO₂(-111), with 9.2 Cl per nm², one Hf atom takes 2 CH₃CN", "sort": "ligand addition", "process": "A model of a step in thermal atomic layer etching. Materials and reagents are varied systematically, so this pair needn't be a known or workable etch.", "surface": "chlorinated monoclinic HfO₂(-111), with 9.2 Cl per nm². The reacting atom is one of the top Hf atoms, chosen for its bonds to Cl. As prepared it has 4 O and 3 Cl as neighbours, of which no Cl is terminal. But the starting surface here is a rebuilt form that a search found, 0.76 eV below the prepared one in r²SCAN+rVV10, in which the Hf atom has already come out onto the surface, 3.2 Å from its site, and has 5 Cl and 1 O as neighbours. Some O and Cl have also changed sites.", "notation": "Each energy is that of its equation's right side less the left, so it's negative where energy is released. What isn't in square brackets is a gas.", "series": [{"series": "On chlorides, heavier halides and chlorinated surfaces, a metal atom takes 2 CH₃CN", "what_changes": "the surface", "here": "chlorinated monoclinic HfO₂(-111), with 9.2 Cl per nm²"}, {"series": "On chlorinated monoclinic HfO₂(-111), with 9.2 Cl per nm², one Hf atom takes 2 of a neutral base", "what_changes": "the ligand", "here": "CH₃CN"}, {"series": "On chlorinated monoclinic HfO₂(-111), with 9.2 Cl per nm², one Hf atom takes one CH₃CN after another", "what_changes": "their number", "here": 2}], "method": {"slab": "The slab was cut from the bulk crystal, with 3 trilayers, of which the lowest is held. Some of the top layer's O were each exchanged for two Cl, at places that were sought with the learned potential PET-MAD and ranked in r²SCAN+rVV10. Its back has the same ending, which is held too. For this record DFT relaxed all but the 42 held atoms of the slab's 120 (Hf₃₆O₆₀Cl₂₄), in a periodic cell of 11.87 by 12.09 Å at 114° (1.31 nm²) that is 30 Å high.", "dft": "Plane-wave PAW DFT in our DFT code, with a cutoff of 570 eV (around which the plane waves fade out), the Γ point alone, Gaussian smearing of 0.02 eV and a dipole correction. Each gas is one molecule in a box, at the same cutoff. Structures were converged on r²SCAN+rVV10's own forces, to 0.03 eV/Å unless a doubt says otherwise, by our optimiser, in which a learned potential only chooses the next point. Each energy is then a single point with a search for lower electronic states, magnetic ones included. The values in HSE06-D3(BJ), rev-vdW-DF2, RPBE and ωB97M-V are such single points on r²SCAN+rVV10's structures, and not those methods' own minima or saddles. RPBE has no dispersion term, so can put a state that dispersion binds, as it does a large adsorbed molecule, far too high.", "search": "Each changed surface was searched with the potential PET-MAD-S 1.6, learned from r²SCAN without spin, with D3(BJ) added, in 288 to 528 relaxations from random starts, short hot dynamics, ligands placed anew and hops of anions. Only forms in which every ligand is whole and bonded to the reacting atom, and no other metal atom has moved by over 1.6 Å, were counted. Those counts include a deeper search, from new starts and with more moves of anions, for the starting surface, the surface with 1 CH₃CN on its Hf atom, the surface with 2 CH₃CN on its Hf atom and the surface without its Hf atom and 4 Cl. The prepared surface stays the start unless DFT puts another form over 0.1 eV lower. The vacancy was also searched without the limit on moves, which gained 0.1 eV at most. More starts were then made from these states' forms and their relatives' (with other ligands, or more or fewer, on this slab or a like one), and most were first relaxed and ranked with a second learned potential. Such a start led DFT to the given form of [the starting surface], [the surface with 1 CH₃CN on its Hf atom] and [the surface with 2 CH₃CN on its Hf atom]. This record's counts and times leave out that ranking, and the starts that weren't kept. Molecules' shapes and spins were searched with the learned potential OrbMol-v2. DFT relaxed the lowest one or few of each, and its own lowest is given. A lower form may exist."}, "known_errors": ["This sort of step hasn't been checked against measurements on surfaces.", "A search with twice the effort and another seed led DFT to a form of one of the changed surfaces over 0.1 eV lower in 11 of 46 repeated cases (by up to 1.33 eV). Those repeats were made without any deeper search. On halides, slabs with 1.5 to 2.1 times the atoms changed 12 cases' energies by 0.076 eV on average (2.1% of their mean size), and by at most 0.22. VASP, on the same structures and where it found the same total moments, changed 26 cases' energies by 0.035 eV on average (1.3% of their mean size), and by at most 0.18. A finer k-mesh changed 24 cases' energies by 0.007 eV on average (0.2% of their mean size), and by at most 0.08.", "With two or more ligands on the atom, one search alone can miss a far lower form. ", "Molecules and crystals passed our check of the changes between like cases, against measured or tabulated enthalpies, which include the vibrations that these energies lack. r²SCAN+rVV10's mean errors, with their shares of the enthalpies' mean size, were 0.17 eV (5%) for 19 sublimations of halides, 0.10 eV (9%) for 13 gaseous dimers and adducts, 0.31 eV (33%) for 9 gas reactions that each exchange two to four F for Cl (half of it from InF₃ alone) and 0.33 eV (35%) for 4 reactions that form gaseous acetylacetonates. In the first two groups its values mostly lie above the enthalpies. On r²SCAN+rVV10's structures the four shares were 4, 8, 50 and 52% in HSE06-D3(BJ); 11, 10, 39 and 46% in rev-vdW-DF2; 43, 42, 41 and 53% in RPBE; 4, 5, 35 and 24% in ωB97M-V.", "Energies are electronic ones, extrapolated to no smearing, with no zero-point, thermal or entropy terms and no spin–orbit coupling. They hold for this slab and coverage, and the slab's size wasn't varied for this case.", "These are differences between minima. No barrier was calculated, nor any decomposition of the ligands, and each gas is the one written molecule, though some would condense or form larger ones."], "doubts": ["Its Cl are crowded, as close as about 3 Å, so taking one off also releases strain."], "values": [{"quantity": "energy to take up the last ligand", "definition": "[the surface with 1 CH₃CN on its Hf atom] + CH₃CN → [the surface with 2 CH₃CN on its Hf atom]", "eV": {"r²SCAN+rVV10": -0.7, "HSE06-D3(BJ)": -0.73, "rev-vdW-DF2": -0.55, "RPBE": 0.5, "ωB97M-V": -0.67}, "agreement": "The 4 methods with dispersion agree on the sign, and span 0.18 eV, or 26% of r²SCAN+rVV10's value. RPBE, without dispersion, has the opposite sign to r²SCAN+rVV10."}, {"quantity": "energy for the atom to leave with its ligands", "definition": "[the surface with 2 CH₃CN on its Hf atom] → [the surface without its Hf atom and 4 Cl] + HfCl₄(CH₃CN)₂", "eV": {"r²SCAN+rVV10": 2.22, "HSE06-D3(BJ)": 2.55, "rev-vdW-DF2": 1.75, "ωB97M-V": 2.48}}, {"quantity": "energy for the atom to leave as its plain halide", "definition": "[the starting surface] → [the surface without its Hf atom and 4 Cl] + HfCl₄", "eV": {"r²SCAN+rVV10": 2.27, "HSE06-D3(BJ)": 2.53, "rev-vdW-DF2": 1.85, "RPBE": 0.02, "ωB97M-V": 2.51}, "agreement": "The 4 methods with dispersion agree on the sign, and span 0.68 eV, or 30% of r²SCAN+rVV10's value."}, {"quantity": "energy of the whole removal from this site", "definition": "[the starting surface] + 2 CH₃CN → [the surface without its Hf atom and 4 Cl] + HfCl₄(CH₃CN)₂", "eV": {"r²SCAN+rVV10": 0.86, "HSE06-D3(BJ)": 1.2, "rev-vdW-DF2": 0.63}}], "notes": ["In the search for the surface with 2 CH₃CN on its Hf atom, the learned potential met a form 0.27 eV below the given one, in which a ligand was no longer bonded to the reacting atom, and which DFT didn't calculate. That form was passed over, so the state may be metastable.", "With 2 CH₃CN, 1 of the surface's own O has changed site. That state's energy includes this, on which the methods can differ much.", "With 2 CH₃CN, the Hf atom has moved 3.3 Å from its place in the rebuilt surface.", "Around the vacancy, 1 of the surface's own O has changed site. That state's energy includes this, on which the methods can differ much."], "states": {"about": "All of these are r²SCAN+rVV10's, unless a key names another method. An atom's number is its place in the cell, and a bonded neighbour is any atom within about 1.3 times the sum of the covalent radii. A slab's gap and edges are those of the whole thin slab at its k-points, surface states and underside included, so they aren't the material's own. Where a molecule has no bound empty level, its LUMO is a state of its box. The dipole is the whole cell's, and is positive where its positive end is on top. Numbers differ from state to state. Positions are those of the reacting atom, its ligands and their bonded neighbours, or of the atoms around a vacancy, with the vacuum along +z.", "each": [{"state": "the starting surface", "formula": "Hf₃₆O₆₀Cl₂₄", "other_starts_relaxed_by_dft_lie_higher_by_eV": [0.72, 0.72, 0.75, 0.76], "bonded_neighbours_Å": {"Hf107": "O104 2.06, Cl109 2.29, Cl110 2.34, Cl120 2.50, Cl114 2.52, Cl116 2.86"}, "bonds_that_tie_it_to_the_surface_Å": {"Hf107": [2.06, 2.5, 2.52, 2.86]}, "bader_charges_e": {"Hf107": 2.5}, "gap_eV": {"r²SCAN+rVV10": 3.55, "HSE06-D3(BJ)": 4.51}, "band_edges_from_the_vacuum_eV": {"r²SCAN+rVV10": {"highest_filled": -7.9, "lowest_empty": -4.36}, "HSE06-D3(BJ)": {"highest_filled": -8.5, "lowest_empty": -4.0}}, "dipole_e_Å": -0.1, "positions_Å": "O104 6.71 9.08 15.71; Hf107 6.29 8.54 17.65; Cl109 7.94 8.76 19.23; Cl110 4.61 7.65 19.00; Cl114 7.03 6.25 16.92; Cl116 3.93 8.69 16.04; Cl120 5.54 10.93 17.63"}, {"state": "the surface with 1 CH₃CN on its Hf atom", "formula": "Hf₃₆C₂H₃NO₆₀Cl₂₄", "other_starts_relaxed_by_dft_lie_higher_by_eV": [0.08, 0.1, 0.46, 1.03], "bonded_neighbours_Å": {"Hf107": "O104 2.07, N121 2.22, Cl109 2.33, Cl110 2.37, Cl120 2.48, Cl115 2.72"}, "bonds_that_tie_it_to_the_surface_Å": {"Hf107": [2.07, 2.48, 2.72]}, "ligands'_bonds_to_metal_atoms_Å": ["CH₃CN: N121–Hf107 2.22"], "rise_from_its_starting_place_Å": 0.36, "bader_charges_e": {"Hf107": 2.56, "N121": -1.45, "sum over the ligands": 0.07}, "gap_eV": {"r²SCAN+rVV10": 3.65, "HSE06-D3(BJ)": 4.64}, "dipole_e_Å": 0.48}, {"state": "the surface with 2 CH₃CN on its Hf atom", "formula": "Hf₃₆C₄H₆N₂O₆₀Cl₂₄", "other_starts_relaxed_by_dft_lie_higher_by_eV": [0.27, 0.31, 0.31, 2.05, 2.31, 2.31], "bonded_neighbours_Å": {"Hf107": "O104 2.02, N121 2.27, N127 2.29, Cl110 2.37, Cl120 2.45, Cl111 2.62, Cl113 2.72"}, "bonds_that_tie_it_to_the_surface_Å": {"Hf107": [2.02, 2.45, 2.62, 2.72]}, "ligands'_bonds_to_metal_atoms_Å": ["CH₃CN: N121–Hf107 2.27", "CH₃CN: N127–Hf107 2.29"], "rise_from_its_starting_place_Å": 0.17, "bader_charges_e": {"Hf107": 2.6, "N121": -1.42, "N127": -1.42, "sum over the ligands": 0.14}, "gap_eV": {"r²SCAN+rVV10": 3.34, "HSE06-D3(BJ)": 4.29}, "band_edges_from_the_vacuum_eV": {"r²SCAN+rVV10": {"highest_filled": -6.27, "lowest_empty": -2.93}, "HSE06-D3(BJ)": {"highest_filled": -6.85, "lowest_empty": -2.56}}, "dipole_e_Å": 0.94, "positions_Å": "O104 3.60 9.43 15.89; Hf107 3.29 9.95 17.81; Cl110 2.47 10.41 19.99; Cl111 2.49 12.37 17.19; Cl113 0.74 9.84 16.86; Cl120 5.41 11.16 17.63; N121 4.87 8.60 18.74; C122 5.85 8.14 19.10; C123 7.12 7.65 19.56; H124 7.08 6.57 19.73; H125 7.39 8.17 20.48; H126 7.87 7.84 18.79; N127 2.39 7.87 18.12; C128 1.88 6.88 18.41; C129 1.28 5.63 18.80; H130 2.05 4.93 19.08; H131 0.69 5.23 17.97; H132 0.59 5.81 19.63"}, {"state": "CH₃CN", "formula": "C₂H₃N", "bader_charges_e": {"N1": -1.26}}, {"state": "the surface without its Hf atom and 4 Cl", "formula": "Hf₃₅O₆₀Cl₂₀", "other_starts_relaxed_by_dft_lie_higher_by_eV": [0.0, 0.34, 0.34, 0.5], "bonded_neighbours_Å": {"Cl115": "Hf94 2.48, Hf101 2.60", "O104": "Hf88 1.93, Hf101 1.98", "Hf101": "O104 1.98, O98 1.98, O77 2.00, O93 2.15, O87 2.29, Cl115 2.60", "Hf94": "O99 2.06, O85 2.11, O82 2.12, O93 2.16, O73 2.22, Cl115 2.48, Cl111 2.68", "Cl108": "Hf59 2.53, Hf89 2.55", "Cl109": "Hf95 2.54, Hf100 2.62", "Hf89": "O105 2.04, O80 2.05, O85 2.20, O83 2.25, O71 2.34, Cl114 2.38, Cl108 2.55", "Hf88": "O104 1.93, O84 2.08, O92 2.14, O79 2.20, O72 2.24, O87 2.26, Cl113 2.69"}, "gap_eV": {"r²SCAN+rVV10": 3.48, "HSE06-D3(BJ)": 4.45}, "dipole_e_Å": 0.34, "positions_Å": "Hf88 2.24 9.04 14.48; Hf89 7.80 5.41 14.71; Hf94 8.46 9.37 14.71; Hf101 5.12 10.62 14.81; O104 3.85 9.27 15.52; Cl108 5.81 6.82 13.96; Cl109 3.71 5.14 16.27; Cl115 6.57 9.03 16.29"}, {"state": "HfCl₄(CH₃CN)₂", "formula": "HfC₄H₆N₂Cl₄", "bonded_neighbours_Å": {"Hf1": "N12 2.34, N6 2.34, Cl2 2.35, Cl5 2.35, Cl4 2.40, Cl3 2.40"}, "bader_charges_e": {"Hf1": 2.52, "Cl2": -0.65, "Cl3": -0.67, "Cl4": -0.67, "Cl5": -0.65, "N6": -1.37, "N12": -1.36}, "homo_lumo_gap_eV": {"r²SCAN+rVV10": 4.42, "HSE06-D3(BJ)": 5.37}, "positions_Å": "Hf1 10.80 9.89 11.04; Cl2 10.53 11.25 12.93; Cl3 12.01 11.45 9.69; Cl4 9.04 8.32 11.52; Cl5 12.61 8.52 11.65; N6 10.74 8.75 9.00; C7 10.87 8.09 8.07; C8 11.05 7.25 6.92; H9 11.85 6.53 7.12; H10 11.33 7.86 6.05; H11 10.13 6.71 6.70; N12 9.00 11.03 10.07; C13 8.12 11.69 9.76; C14 7.01 12.53 9.39; H15 7.38 13.48 9.01; H16 6.39 12.72 10.27; H17 6.41 12.04 8.63"}, {"state": "HfCl₄", "formula": "HfCl₄", "bonded_neighbours_Å": {"Hf1": "Cl5 2.30, Cl4 2.30, Cl2 2.30, Cl3 2.30"}, "bader_charges_e": {"Hf1": 2.39, "Cl5": -0.6}}]}, "run_times": ["r²SCAN+rVV10 relaxation in our DFT code, with the learned potential PET-MAD choosing the steps, 29 runs (115 to 132 atoms): 49 to 680 s each on 16 vCPUs (AMD EPYC, AMD EPYC 9755, Intel Xeon, Intel Xeon 6975P-C).", "r²SCAN+rVV10 single point in our DFT code, with a search for lower electronic states, 29 runs (115 to 132 atoms): 109 to 1,603 s each on 16 vCPUs (AMD EPYC, AMD EPYC 9755, Intel Xeon).", "search for low forms with the learned potential PET-MAD and D3(BJ), 6 runs (115 to 132 atoms): 769 to 2,936 s each on 16 vCPUs (AMD EPYC, Intel Xeon).", "search for low forms with the learned potential PET-MAD and D3(BJ), 3 runs (115 to 120 atoms): 1,703 to 2,134 s each on 32 vCPUs (AMD EPYC, Intel Xeon).", "rev-vdW-DF2 single point in our DFT code, with a search for lower electronic states, 5 runs (115 to 132 atoms): 59 to 226 s each on 16 vCPUs (AMD EPYC, AMD EPYC 9755).", "RPBE single point in our DFT code, with a search for lower electronic states, 5 runs (115 to 132 atoms): 42 to 195 s each on 16 vCPUs (AMD EPYC, AMD EPYC 9755).", "HSE06-D3(BJ) single point in our DFT code, with a search for lower electronic states, 3 runs (120 to 132 atoms): 22 to 27 s each on one H100.", "ωB97M-V single point in our DFT code, with a search for lower electronic states, 3 runs (120 to 132 atoms): 64 to 87 s each on one H100.", "search for a molecule's low forms with the learned potential OrbMol-v2, 3 runs (5 to 17 atoms): 9 to 37 s each on 8 vCPUs (AMD EPYC, Intel Xeon).", "r²SCAN+rVV10 relaxation of a molecule in our DFT code, with the learned potential OrbMol-v2 choosing the steps, 3 runs (5 to 17 atoms): 17 to 37 s each on 16 vCPUs (AMD EPYC).", "r²SCAN+rVV10 single point of a molecule in our DFT code, with a search for lower electronic states, 2 runs (5 to 6 atoms): 41 to 62 s each on 8 vCPUs (AMD EPYC, Intel Xeon).", "rev-vdW-DF2 single point of a molecule in our DFT code, with a search for lower electronic states, 2 runs (5 to 6 atoms): 23 to 24 s each on 8 vCPUs (AMD EPYC).", "RPBE single point of a molecule in our DFT code, with a search for lower electronic states, 2 runs (5 to 6 atoms): 12 s each on 8 vCPUs (AMD EPYC).", "HSE06-D3(BJ) single point of a molecule in our DFT code, with a search for lower electronic states (6 atoms): 26 s on 8 vCPUs (AMD EPYC).", "a run of our DFT code that needed more memory (6 atoms): 226 s on 8 vCPUs (Intel Xeon).", "ωB97M-V single point of a molecule in our DFT code, with a search for lower electronic states, 2 runs (6 to 17 atoms): 77 to 703 s each on 16 vCPUs (AMD EPYC, Intel Xeon).", "HSE06-D3(BJ) single point in our DFT code, with a search for lower electronic states (115 atoms): 23 s on one H200.", "ωB97M-V single point in our DFT code, with a search for lower electronic states (115 atoms): 60 s on one H200.", "r²SCAN+rVV10 single point of a molecule in our DFT code, with a search for lower electronic states (17 atoms): 83 s on 16 vCPUs (AMD EPYC).", "rev-vdW-DF2 single point of a molecule in our DFT code, with a search for lower electronic states (17 atoms): 47 s on 16 vCPUs (AMD EPYC).", "RPBE single point of a molecule in our DFT code, with a search for lower electronic states (17 atoms): 62 s on 16 vCPUs (Intel Xeon).", "HSE06-D3(BJ) single point of a molecule in our DFT code, with a search for lower electronic states (17 atoms): 58 s on 16 vCPUs (AMD EPYC).", "HSE06-D3(BJ) single point of a molecule in our DFT code, with a search for lower electronic states (5 atoms): 12 s on one H100.", "ωB97M-V single point of a molecule in our DFT code, with a search for lower electronic states (5 atoms): 16 s on one H200.", "HSE06-D3(BJ) single point in our DFT code, with a search for lower electronic states (115 atoms): 547 s on 16 vCPUs (AMD EPYC).", "ωB97M-V single point in our DFT code, with a search for lower electronic states (115 atoms): 2,744 s on 16 vCPUs (AMD EPYC)."]}